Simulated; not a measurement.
{"formula": "KNaS3", "space_group": "Cmc2_1", "property": "spin–orbit splittings at the band edges", "method": {"name": "r²SCAN with spin–orbit coupling", "program": "dft", "known_error": "In our tests on 11 semiconductors with no atom heavier than tellurium, r²SCAN's split-off energies were typically 5% under the measured ones (in Carrier and Wei, arXiv:cond-mat/0403409), while its gaps are usually too narrow, and its spin splittings have had only one test against measurement (Sakano et al., arXiv:1205.3005)."}, "notes": ["The bands, and so the gap, were made self-consistent with spin–orbit coupling, with no atom moved.", "Coordinates of k are in the reciprocal axes of the conventional cell.", "The remaining notes are on the crystal's structure and ground state.", "The gap in r²SCAN+rVV10 is typically 20 to 30% too narrow, by our tests."], "structure": {"cell": {"a": 7.156, "b": 8.862, "c": 7.796}, "sites": [["K", "4a", 0, 0.0713, 0], ["Na", "4a", 0, 0.4061, 0.3006], ["S", "4a", 0, 0.2866, 0.6603], ["S", "8b", 0.2332, 0.3317, 0.8133]], "relaxed_in": "r²SCAN+rVV10", "starting_structure": "a calculated one, made by putting other elements into a structure from the Materials Project or the Crystallography Open Database and relaxing it with the learned potential PET-OMat"}, "values": {"r²SCAN_gap_without_the_coupling_eV": 1.55, "r²SCAN_gap_with_the_coupling_eV": 1.55, "valence_top_at": "near k = (0.61, 0, 0)", "conduction_bottom_at": "zone-boundary point k = (0, 1, 0)", "valence_spin_splitting_meV": 0, "conduction_spin_splitting_meV": 0, "conduction_spin_splitting_coefficient_α_eV_Å": "under 0.05"}, "ground_state": {"method": "r²SCAN+rVV10", "program": "dft", "energy_above_hull_meV_per_atom": 13, "magnetic_order": "none"}, "notes_on_the_results": {"notes": ["Without the coupling, neither edge is a threefold level that lies clear of the other bands, so no split-off energy is given.", "Spins at the valence edge: the band's two branches lie within 1 meV of each other. The edge is a valley away from the k-points at which time reversal makes them meet, so it has no linear coefficient.", "Spins at the conduction edge: the band's two branches lie within 1 meV of each other. Near the zone-boundary point k = (0, 1, 0) they have no splitting that is linear in k, or one with a coefficient under 0.05 eV Å. The fit gives about 0.005, which is too small to be resolved here."]}, "run_times": {"this_property": ["r²SCAN single point, 2 runs (10 atoms): 4 s (45 k-points) and 13 s (192 k-points) on 4 vCPUs.", "r²SCAN single point with band energies, 2 runs (10 atoms, 45 k-points): 7 s (bands at 11 k-points) and 11 s (bands at 67 k-points) on 4 vCPUs (Intel Xeon 6975P-C).", "r²SCAN+SOC single point with band energies (10 atoms, 45 k-points, with a search for the band edges over many further k-points): 32 s on 16 vCPUs (Intel Xeon).", "Together these used 11 vCPU-minutes."]}}